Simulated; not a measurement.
{"series": "Guests at the coherent interface of Cu(111) with two sheets of h-BN", "what_changes": "the guest", "about": "These values are gathered from the members' own records, and the series may have further members that aren't given here. A pair of members is compared in the methods that have both. The methods disagree on it if two put it in opposite orders, each by more than any stated margin, and it's otherwise too close to tell if one is within that margin. Signs are counted likewise. A percentage is null where the mean size is within the margin. Agreement between methods doesn't show that they're right.", "quantities": [{"quantity": "segregation energy, in eV: the guest's lowest form at the interface less its lowest in the bulk, so negative where it's bound", "methods_and_checks": ["r²SCAN+rVV10 relaxations, from a learned potential's search, with the other methods as single points on those structures, scaled to their own lattices. They're at 0 K, with one guest in a small periodic cell. In our tests on 6 cases at interfaces, twice the area moved the lowest segregation energy by 0.04 eV on average (8% of the mean size, and at most 0.11 eV), and the change in the work of separation by 0.07 eV on average (8% of the mean size, and at most 0.18 eV). Harder searches on other potentials found a form over 0.05 eV lower, in the bulk or at the interface, in none of 20 random cases, and on the faces in 4 of 20. None of those tests had a compound wire or SiO2. Too few measurements could be compared to pass or fail our segregation energies at interfaces. Against the only one, a loosely measured enthalpy at Al's interface with Al₂O₃, r²SCAN bound the guest too weakly, by 57% of the measured size."], "members": [{"member": "H", "r²SCAN+rVV10": -0.63, "rev-vdW-DF2": -0.57, "RPBE+D4": -0.51}, {"member": "C", "r²SCAN+rVV10": -0.27, "rev-vdW-DF2": -0.21, "RPBE+D4": -0.32}, {"member": "N", "r²SCAN+rVV10": -0.81, "rev-vdW-DF2": -0.76, "RPBE+D4": -1.17}, {"member": "O", "r²SCAN+rVV10": -2.0, "rev-vdW-DF2": -1.84, "RPBE+D4": -2.4}, {"member": "Mg", "note": "In RPBE+D4, at the interface, the program questioned a state or an energy (dispersion_reference_change).", "r²SCAN+rVV10": -0.53, "rev-vdW-DF2": -0.45, "RPBE+D4": -1.02}, {"member": "Al", "r²SCAN+rVV10": -0.09, "rev-vdW-DF2": -0.07, "RPBE+D4": -0.07}, {"member": "Si", "r²SCAN+rVV10": -0.41, "rev-vdW-DF2": -0.34, "RPBE+D4": -0.31}, {"member": "P", "r²SCAN+rVV10": -1.03, "rev-vdW-DF2": -0.84, "RPBE+D4": -0.91}, {"member": "S", "r²SCAN+rVV10": -1.53, "rev-vdW-DF2": -1.27, "RPBE+D4": -1.46}, {"member": "Ti", "r²SCAN+rVV10": -0.04, "rev-vdW-DF2": -0.04, "RPBE+D4": -0.17}, {"member": "Mn", "note": "In rev-vdW-DF2, at the interface, there's no value. Another form or spin state lies over 0.05 eV below r²SCAN+rVV10's lowest there, in that method.", "r²SCAN+rVV10": -0.09, "RPBE+D4": -0.11}, {"member": "Co", "r²SCAN+rVV10": 0.01, "rev-vdW-DF2": 0.04, "RPBE+D4": 0.03}, {"member": "Zn", "r²SCAN+rVV10": -0.19, "rev-vdW-DF2": -0.19, "RPBE+D4": -0.28}, {"member": "Zr", "r²SCAN+rVV10": -0.59, "rev-vdW-DF2": -0.36, "RPBE+D4": -0.85}, {"member": "Ru", "r²SCAN+rVV10": 0.15, "rev-vdW-DF2": 0.13, "RPBE+D4": 0.12}, {"member": "Ag", "r²SCAN+rVV10": -0.52, "rev-vdW-DF2": -0.43, "RPBE+D4": -0.58}, {"member": "In", "r²SCAN+rVV10": -0.89, "rev-vdW-DF2": -0.81, "RPBE+D4": -0.97}, {"member": "Sn", "r²SCAN+rVV10": -1.11, "rev-vdW-DF2": -1.0, "RPBE+D4": -1.1}], "agreement": {"margin": 0.05, "all methods": {"on_each_member's_sign": {"agree": 16, "disagree": 0, "too_close_to_tell": 2}, "on_each_pair's_order": {"agree": 133, "disagree": 10, "too_close_to_tell": 10}}, "RPBE+D4 against r²SCAN+rVV10": {"on_each_member's_sign": {"agree": 16, "disagree": 0, "too_close_to_tell": 2}, "on_each_pair's_order": {"agree": 135, "disagree": 8, "too_close_to_tell": 10}, "mean_difference": -0.0839, "mean_absolute_difference_as_percent_of_the_mean_size": 22.3, "mean_absolute_difference_in_changes_between_members_as_percent_of_their_mean_size": 31.2}, "rev-vdW-DF2 against r²SCAN+rVV10": {"on_each_member's_sign": {"agree": 15, "disagree": 0, "too_close_to_tell": 2}, "on_each_pair's_order": {"agree": 126, "disagree": 2, "too_close_to_tell": 8}, "mean_difference": 0.0865, "mean_absolute_difference_as_percent_of_the_mean_size": 14.0, "mean_absolute_difference_in_changes_between_members_as_percent_of_their_mean_size": 14.1}}}, {"quantity": "change in the ideal work of separation, in eV for each guest, when the interface is parted into two free faces, with the guest on the face of the wire", "methods_and_checks": ["r²SCAN+rVV10 relaxations, from a learned potential's search, with the other methods as single points on those structures, scaled to their own lattices. They're at 0 K, with one guest in a small periodic cell. In our tests on 6 cases at interfaces, twice the area moved the lowest segregation energy by 0.04 eV on average (8% of the mean size, and at most 0.11 eV), and the change in the work of separation by 0.07 eV on average (8% of the mean size, and at most 0.18 eV). Harder searches on other potentials found a form over 0.05 eV lower, in the bulk or at the interface, in none of 20 random cases, and on the faces in 4 of 20. None of those tests had a compound wire or SiO2. This sort missed its lab check, of the sign of a guest's effect on adhesion. With the guest in the lowest form that counted on either face, r²SCAN (in some cases r²SCAN+rVV10) had the right sign in 12 of 13 cases where it lowers a measured adhesion, and in 6 of 11 where it raises one (3 of 11 before we found values on oxides' faces unsound, and stopped counting them). With the guest kept on the wire's face those were 9 of 13 and 9 of 11. Most of the measurements are loose, and a bare face can be far more reactive than a real one."], "members": [{"member": "H", "note": "In r²SCAN+rVV10, on the faces, the final single point has forces of up to 0.54 eV/Å, so the form may lie somewhat lower. ", "r²SCAN+rVV10": -0.13, "rev-vdW-DF2": -0.09, "RPBE+D4": -0.2}, {"member": "C", "r²SCAN+rVV10": -0.02, "rev-vdW-DF2": -0.01, "RPBE+D4": 0.04}, {"member": "N", "r²SCAN+rVV10": 0.12, "rev-vdW-DF2": 0.18, "RPBE+D4": 0.34}, {"member": "O", "r²SCAN+rVV10": 0.09, "rev-vdW-DF2": 0.12, "RPBE+D4": 0.15}, {"member": "Mg", "note": "In RPBE+D4, at the interface, the program questioned a state or an energy (dispersion_reference_change). ", "r²SCAN+rVV10": -0.16, "rev-vdW-DF2": -0.09, "RPBE+D4": -0.23}, {"member": "Al", "note": "In r²SCAN+rVV10, on the faces, the final single point has forces of up to 0.29 eV/Å, so the form may lie somewhat lower. ", "r²SCAN+rVV10": -0.13, "rev-vdW-DF2": -0.06, "RPBE+D4": -0.14}, {"member": "Si", "r²SCAN+rVV10": -0.06, "rev-vdW-DF2": -0.01, "RPBE+D4": -0.08}, {"member": "P", "r²SCAN+rVV10": -0.01, "rev-vdW-DF2": 0.03, "RPBE+D4": -0.02}, {"member": "S", "r²SCAN+rVV10": -0.66, "rev-vdW-DF2": -0.57, "RPBE+D4": -0.45}, {"member": "Ti", "note": "In RPBE+D4, on the faces, the program questioned a state or an energy (dispersion_reference_change). ", "r²SCAN+rVV10": 0.02, "rev-vdW-DF2": 0.02, "RPBE+D4": 0.07}, {"member": "Mn", "note": "In rev-vdW-DF2, at the interface, there's no value. Another form or spin state lies over 0.05 eV below r²SCAN+rVV10's lowest there, in that method. ", "r²SCAN+rVV10": -0.06, "RPBE+D4": -0.07}, {"member": "Co", "note": "In RPBE+D4, on the faces, the program questioned a state or an energy (dispersion_reference_change). ", "r²SCAN+rVV10": 0.01, "rev-vdW-DF2": 0.02, "RPBE+D4": 0.02}, {"member": "Zn", "r²SCAN+rVV10": -0.06, "rev-vdW-DF2": -0.05, "RPBE+D4": -0.1}, {"member": "Zr", "r²SCAN+rVV10": 0.17, "rev-vdW-DF2": 0.24, "RPBE+D4": -0.06}, {"member": "Ru", "r²SCAN+rVV10": 0.01, "rev-vdW-DF2": 0.02, "RPBE+D4": 0.04}, {"member": "Ag", "r²SCAN+rVV10": -0.06, "rev-vdW-DF2": -0.05, "RPBE+D4": -0.05}, {"member": "In", "r²SCAN+rVV10": -0.37, "rev-vdW-DF2": -0.31, "RPBE+D4": -0.46}, {"member": "Sn", "r²SCAN+rVV10": -0.42, "rev-vdW-DF2": -0.33, "RPBE+D4": -0.44}], "agreement": {"margin": 0.05, "all methods": {"on_each_member's_sign": {"agree": 9, "disagree": 1, "too_close_to_tell": 8}, "on_each_pair's_order": {"agree": 100, "disagree": 6, "too_close_to_tell": 47}}, "RPBE+D4 against r²SCAN+rVV10": {"on_each_member's_sign": {"agree": 11, "disagree": 1, "too_close_to_tell": 6}, "on_each_pair's_order": {"agree": 110, "disagree": 5, "too_close_to_tell": 38}, "mean_difference": 0.00444, "mean_absolute_difference_as_percent_of_the_mean_size": 47.7, "mean_absolute_difference_in_changes_between_members_as_percent_of_their_mean_size": 50.8}, "rev-vdW-DF2 against r²SCAN+rVV10": {"on_each_member's_sign": {"agree": 9, "disagree": 0, "too_close_to_tell": 8}, "on_each_pair's_order": {"agree": 100, "disagree": 0, "too_close_to_tell": 36}, "mean_difference": 0.0424, "mean_absolute_difference_as_percent_of_the_mean_size": 28.8, "mean_absolute_difference_in_changes_between_members_as_percent_of_their_mean_size": 15.8}}}, {"quantity": "change in the ideal work of separation, in eV for each guest, when the interface is parted into two free faces, with the guest on the face of the other material", "methods_and_checks": ["r²SCAN+rVV10 relaxations, from a learned potential's search, with the other methods as single points on those structures, scaled to their own lattices. They're at 0 K, with one guest in a small periodic cell. In our tests on 6 cases at interfaces, twice the area moved the lowest segregation energy by 0.04 eV on average (8% of the mean size, and at most 0.11 eV), and the change in the work of separation by 0.07 eV on average (8% of the mean size, and at most 0.18 eV). Harder searches on other potentials found a form over 0.05 eV lower, in the bulk or at the interface, in none of 20 random cases, and on the faces in 4 of 20. None of those tests had a compound wire or SiO2. This sort missed its lab check, of the sign of a guest's effect on adhesion. With the guest in the lowest form that counted on either face, r²SCAN (in some cases r²SCAN+rVV10) had the right sign in 12 of 13 cases where it lowers a measured adhesion, and in 6 of 11 where it raises one (3 of 11 before we found values on oxides' faces unsound, and stopped counting them). With the guest kept on the wire's face those were 9 of 13 and 9 of 11. Most of the measurements are loose, and a bare face can be far more reactive than a real one."], "members": [{"member": "H", "note": "In r²SCAN+rVV10, on the faces, the final single point has forces of up to 0.54 eV/Å, so the form may lie somewhat lower. ", "r²SCAN+rVV10": 2.47, "rev-vdW-DF2": 2.18, "RPBE+D4": 2.1}, {"member": "C", "r²SCAN+rVV10": 4.23, "rev-vdW-DF2": 4.22, "RPBE+D4": 4.02}, {"member": "N", "r²SCAN+rVV10": 3.61, "rev-vdW-DF2": 3.39, "RPBE+D4": 3.33}, {"member": "O", "r²SCAN+rVV10": 3.17, "rev-vdW-DF2": 2.84, "RPBE+D4": 2.91}, {"member": "Mg", "note": "In RPBE+D4, at the interface, the program questioned a state or an energy (dispersion_reference_change). ", "r²SCAN+rVV10": 2.11, "rev-vdW-DF2": 1.8, "RPBE+D4": 1.52}, {"member": "Al", "note": "In r²SCAN+rVV10, on the faces, the final single point has forces of up to 0.29 eV/Å, so the form may lie somewhat lower. ", "r²SCAN+rVV10": 4.21, "rev-vdW-DF2": 3.71, "RPBE+D4": 3.81}, {"member": "Si", "r²SCAN+rVV10": 4.86, "rev-vdW-DF2": 4.44, "RPBE+D4": 4.79}, {"member": "P", "r²SCAN+rVV10": 4.45, "rev-vdW-DF2": 4.27, "RPBE+D4": 4.96}, {"member": "S", "r²SCAN+rVV10": 3.28, "rev-vdW-DF2": 2.94, "RPBE+D4": 3.24}, {"member": "Ti", "note": "In RPBE+D4, on the faces, the program questioned a state or an energy (dispersion_reference_change). ", "r²SCAN+rVV10": 3.83, "rev-vdW-DF2": 4.26, "RPBE+D4": 3.38}, {"member": "Mn", "note": "In rev-vdW-DF2, at the interface, there's no value. Another form or spin state lies over 0.05 eV below r²SCAN+rVV10's lowest there, in that method. ", "r²SCAN+rVV10": 3.32, "RPBE+D4": 2.92}, {"member": "Co", "note": "In RPBE+D4, on the faces, the program questioned a state or an energy (dispersion_reference_change). ", "r²SCAN+rVV10": 3.61, "rev-vdW-DF2": 3.82, "RPBE+D4": 3.76}, {"member": "Zn", "r²SCAN+rVV10": 2.02, "rev-vdW-DF2": 1.43, "RPBE+D4": 1.5}, {"member": "Zr", "r²SCAN+rVV10": 4.88, "rev-vdW-DF2": 5.1, "RPBE+D4": 4.06}, {"member": "Ru", "r²SCAN+rVV10": 4.53, "rev-vdW-DF2": 4.7, "RPBE+D4": 4.22}, {"member": "Ag", "r²SCAN+rVV10": 2.8, "rev-vdW-DF2": 2.54, "RPBE+D4": 2.48}, {"member": "In", "r²SCAN+rVV10": 2.75, "rev-vdW-DF2": 2.39, "RPBE+D4": 2.08}, {"member": "Sn", "r²SCAN+rVV10": 3.57, "rev-vdW-DF2": 3.35, "RPBE+D4": 3.29}], "agreement": {"margin": 0.05, "all methods": {"on_each_member's_sign": {"agree": 18, "disagree": 0}, "on_each_pair's_order": {"agree": 129, "disagree": 9, "too_close_to_tell": 15}}, "RPBE+D4 against r²SCAN+rVV10": {"on_each_member's_sign": {"agree": 18, "disagree": 0}, "on_each_pair's_order": {"agree": 134, "disagree": 5, "too_close_to_tell": 14}, "mean_difference": -0.296, "mean_absolute_difference_as_percent_of_the_mean_size": 10.4, "mean_absolute_difference_in_changes_between_members_as_percent_of_their_mean_size": 32.1}, "rev-vdW-DF2 against r²SCAN+rVV10": {"on_each_member's_sign": {"agree": 17, "disagree": 0}, "on_each_pair's_order": {"agree": 124, "disagree": 3, "too_close_to_tell": 9}, "mean_difference": -0.176, "mean_absolute_difference_as_percent_of_the_mean_size": 8.4, "mean_absolute_difference_in_changes_between_members_as_percent_of_their_mean_size": 29.7}}}]}